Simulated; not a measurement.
{"formula": "C12H16INO2S", "space_group": "P2_1", "property": "orbital make-up of the electronic states", "method": {"name": "r²SCAN+rVV10, with Löwdin's projections of the states", "program": "our DFT code", "known_error": "In our tests on 61 crystals, our DFT code and VASP agreed within 0.05 eV on a centre and 1 point on a share nine times in ten, but another choice of orbitals often changes a share by 10 to 60% of itself, and typically moves a centre by 0.1 eV, or by 0.3 for an early metal's d and 0.7 for a metal's p."}, "notes": ["Our DFT code projects the states on free atoms' orbitals, made orthogonal by Löwdin's method, and our own script averages over energy, so counts and shares are approximate.", "A shell's centre is the mean energy of the middle 80% of its filled states, over all its element's atoms, and its marks are the means around their 10% and 90% points. Its count includes its share of the bonds, so a formally empty shell has one too.", "What a shell has below the lowest energy that is counted, as in the 2s bands of N, O and F, is left out, so its count can be short.", "Energies are from the valence-band top, and states are counted down to −12 eV. A shell may have gaps between its marks, so its centre is a mean and needn't be a level. Weight in a distant band can pull a mark far out, and the centre too.", "The shares of the highest filled and the lowest empty state are means over any states that are degenerate with them. Those within 0.3 eV can differ, since a flatter band nearby can outweigh that state.", "The rest of the states lies in shells that aren't named, such as most elements' outer s, or in no orbital, as between the atoms.", "These states are calculated without spin–orbit coupling, which would split I 5p.", "The remaining notes are on the crystal's structure and ground state.", "In a crystal of molecules, the gap in r²SCAN+rVV10 was typically 35 to 45% narrower than by G₀W₀ in our tests.", "With spin–orbit coupling a gap in r²SCAN+rVV10 is usually too narrow, so it needn't be nearer the real one than the gap without."], "values": {"filled_shells": {"C 2p": {"electrons_per_atom": 2.9, "centre_eV": -4.36, "lower_mark_eV": -8.6, "upper_mark_eV": -1.2}, "H 1s": {"electrons_per_atom": 0.7, "centre_eV": -4.93, "lower_mark_eV": -9.5, "upper_mark_eV": -2.1}, "O 2p": {"electrons_per_atom": 4.8, "centre_eV": -3.16, "lower_mark_eV": -6.6, "upper_mark_eV": -1.7}, "N 2p": {"electrons_per_atom": 3.6, "centre_eV": -4.01, "lower_mark_eV": -9.7, "upper_mark_eV": -0.1}, "S 3p": {"electrons_per_atom": 1.5, "centre_eV": -6.95, "lower_mark_eV": -10.0, "upper_mark_eV": -3.9}, "I 5p": {"electrons_per_atom": 5.0, "centre_eV": -0.81, "lower_mark_eV": -3.2, "upper_mark_eV": -0.1}}, "shares_within_0.3_eV_of_the_valence_band_top_percent": {"I 5p": 53, "C 2p": 23, "N 2p": 15, "H 1s": 5, "O 2p": 1, "the rest": 2}, "shares_within_0.3_eV_of_the_conduction_band_bottom_percent": {"C 2p": 71, "I 5p": 6, "H 1s": 5, "S 3p": 3, "O 2p": 2, "N 2p": 2, "the rest": 10}, "shares_of_the_highest_filled_state_percent": {"I 5p": 31, "C 2p": 30, "N 2p": 27, "H 1s": 8, "O 2p": 1, "the rest": 3}, "shares_of_the_lowest_empty_state_percent": {"C 2p": 64, "I 5p": 11, "H 1s": 5, "S 3p": 3, "O 2p": 2, "N 2p": 1, "the rest": 14}}, "structure": {"cell": {"a": 7.316, "b": 7.487, "c": 11.908, "beta": 93.16}, "sites": [["C", "2a", -0.0106, 0, 0.4781], ["C", "2a", 0.0883, 0.8434, 0.2785], ["C", "2a", 0.0935, 0.389, 0.7071], ["C", "2a", 0.1442, 0.4639, 0.606], ["C", "2a", 0.1729, 0.958, 0.4644], ["C", "2a", 0.1657, 0.6242, 0.9531], ["C", "2a", 0.2193, 0.8756, 0.3649], ["C", "2a", 0.2451, 0.8086, 0.9764], ["C", "2a", 0.3159, 0.8614, 0.8628], ["C", "2a", 0.318, 1.0044, 0.5529], ["C", "2a", 0.3991, 0.6891, 0.8188], ["C", "2a", 0.3971, 0.1696, 0.1525], ["H", "2a", 0.0491, 0.5625, 0.4445], ["H", "2a", 0.0309, 0.6341, 0.9083], ["H", "2a", 0.1256, 0.7807, 0.201], ["H", "2a", 0.1427, 0.9016, 1.0045], ["H", "2a", 0.1547, 0.542, 0.0279], ["H", "2a", 0.2005, 0.9031, 0.8069], ["H", "2a", 0.2869, 0.4914, 0.5925], ["H", "2a", 0.2642, 1.0149, 0.6362], ["H", "2a", 0.3601, 0.838, 0.3532], ["H", "2a", 0.3571, 0.8, 0.0409], ["H", "2a", 0.378, 0.1347, 0.5347], ["H", "2a", 0.3477, 0.038, 0.1739], ["H", "2a", 0.3721, 0.6757, 0.728], ["H", "2a", 0.3587, 0.2023, 0.0652], ["H", "2a", 0.4147, 0.9704, 0.8674], ["H", "2a", 0.4293, 0.9071, 0.5563], ["O", "2a", 0.1741, 0.246, 0.9015], ["O", "2a", 0.4251, 0.2981, 0.7709], ["N", "2a", 0.302, 0.5465, 0.8797], ["S", "2a", 0.258, 0.3548, 0.8189], ["I", "2a", 0.2426, 0.3512, 0.2529]], "relaxed_in": "r²SCAN+rVV10", "starting_structure": "a measured one from the Crystallography Open Database"}, "ground_state": {"method": "r²SCAN+rVV10", "program": "our DFT code", "energy_above_hull_meV_per_atom": 197, "magnetic_order": "none"}, "notes_on_the_results": {"notes": ["The remaining notes are on the crystal's structure and ground state.", "Its volume ends 8% smaller than in the measured structure from which it began. The calculation leaves out thermal and zero-point expansion."]}, "run_times": {"this_property": ["Our DFT code, r²SCAN+rVV10 single point with density of states (66 atoms, 48 k-points, 320-point k-mesh for the density of states): 3.2 min on 16 vCPUs (AMD EPYC)."]}}